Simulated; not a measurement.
{"formula": "Mn3C", "space_group": "Cmcm", "property": "magnetic moments under pressure", "method": {"name": "r²SCAN, from cells of slightly less and more volume with the shape and atoms relaxed, at 0 K", "program": "dft", "known_error": "In our tests of r²SCAN on three strongly magnetic metals, the net moment's fall with pressure was within 12% of the measured one in two of them, but three times too small in YFe₂, and in 29 crystals whose d ln m/d ln V was 1 or more, another meta-GGA found no magnetic order in half, and typically differed by a factor of two in the rest."}, "notes": ["r²SCAN can give V, Cr or Mn moments that are too large, or that the real metal lacks, and may then make it far too soft. In one test, on ten metals in which a third or more of the atoms were of those elements and had at least 1 μB, three bulk moduli were 24 to 43% below the measured ones, and the rest within 18%.", "The remaining notes are on the crystal's structure and ground state.", "r²SCAN can give a metal moments that are too large, or that the real one lacks, and can choose the wrong order.", "r²SCAN's large moments on Mn made several metals' volumes over 5% too large in our tests."], "caution": "The crystal's structure or ground state is in some doubt; see the notes after the results.", "values": {"log_moment_slope_with_log_volume": 1.26, "hydrostatic_bulk_modulus_GPa": 106}, "structure": {"cell": {"a": 2.848, "b": 8.695, "c": 6.871}, "sites": [["Mn", "4c", 0, 0.0878, 0.25], ["Mn", "8f", 0, 0.3606, 0.0673], ["C", "4c", 0, 0.7589, 0.25]], "relaxed_in": "r²SCAN", "starting_structure": "a calculated one from the Alexandria database"}, "ground_state": {"method": "r²SCAN", "program": "dft", "energy_above_hull_meV_per_atom": 137, "magnetic_order": "ferrimagnetic"}, "notes_on_the_results": {"notes": ["With 2% less and more volume (steps of 0.02 in ln V), and the shape and atoms relaxed, in the same magnetic order, the pressure changes by +2.20 and −2.02 GPa, which is a bulk modulus of 106 GPa. Each 1% of volume changes a by 0.19%, b by 0.44% and c by 0.37%.", "The integral of the spin density's size, which is 2.38 μB per atom, changes by −2.60% when squeezed and by +2.42% when stretched, so d ln m/d ln V is 1.26. The net moment changes by −0.065 and +0.055 μB per formula unit.", "The remaining notes are on the crystal's structure and ground state.", "Another structure of this formula, one built by analogy with a form of Fe₃C, in space group P6_322, lies 69 meV per atom below the crystal.", "Another structure of this formula, one from the Materials Project in space group Pnma, lies 40 meV per atom below the crystal.", "A non-collinear magnetic order, of which none was calculated, is likely to be lower.", "In its magnetic order, a distortion shifts atoms by up to 0.07 Å, which is averaged out in the structure that is given."]}, "run_times": {"this_property": ["r²SCAN relaxation in a fixed cell, 8 runs (8 atoms, 960 k-points, spin-polarised): from 22 s (1 step) to 61 s (6 steps) on 16 vCPUs (AMD EPYC), summing to 5.4 min."]}}